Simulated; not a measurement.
{"formula": "MgGeO3", "space_group": "Pbca", "property": "point defect", "of": {"defect": "interstitial Ge"}, "method": {"name": "r²SCAN supercell at one k-point, searched from several starting structures in PBEsol, corrected for its size, and set against HSE06's band edges", "program": "VASP 6.6.1, with our DFT code for the band edges and the permittivity, and pydefect 0.10.1 for the correction", "known_error": "This sort of defect wasn't checked systematically, but donors' levels deeper than 0.1 eV were 0.4 eV from measured ones on average, and anion vacancies' 0.6 eV; formation energies were 0.5 eV off for Schottky and Frenkel pairs, nearly all in halides, and a like calculation of neutral oxygen vacancies was 0.8 eV off."}, "notes": ["Charges from +4 to 0 were calculated, in a supercell of 160 atoms whose images lie 10.4 Å apart. There, at one mean-value k-point, away from Γ, VASP relaxed 19 defect structures with PBEsol, and then, with r²SCAN, the best at each charge that the defect held. A relaxation stops, often at its first step in the second functional, once it is predicted to gain under 4 meV more in the first or 8 meV in the second, and that gain is counted. One that runs out of steps may have up to 50 meV left. The size correction (after Kumagai and Oba) uses a static permittivity of 7.6 to 8.0 by axis.", "The remaining notes are on the crystal's structure and ground state.", "A real form can lie above another if it is made at high pressure or temperature. DFT can also misrank two forms, as r²SCAN puts rutile above anatase, and hcp Co above bcc.", "The gap in r²SCAN is typically 20 to 30% too narrow, by our tests."], "caution": "Some of these results are doubtful; see the notes after them.", "values": {"stable_charges": null, "transition_levels": null, "formation_energy_with_fermi_level_at_valence_band_top_eV": null, "formation_energy_with_fermi_level_in_mid_gap_eV": null}, "structure": {"cell": {"a": 5.344, "b": 18.852, "c": 8.947}, "sites": [["Mg", "8c", 0.1506, 0.1233, 0.1569], ["Mg", "8c", 0.1583, 0.1222, 0.5115], ["Ge", "8c", 0.0406, 0.7293, 0.6547], ["Ge", "8c", 0.1939, 0.0278, 0.8398], ["O", "8c", 0.0195, 0.6791, 0.1596], ["O", "8c", 0.0335, 0.6871, 0.4853], ["O", "8c", 0.1283, 0.5557, 0.678], ["O", "8c", 0.1616, 0.1931, 0.7085], ["O", "8c", 0.1696, 0.5696, 0.988], ["O", "8c", 0.184, 0.5647, 0.3379]], "relaxed_in": "r²SCAN", "starting_structure": "a calculated one from the Materials Project"}, "ground_state": {"method": "r²SCAN", "program": "our DFT code", "energy_above_hull_meV_per_atom": 6, "magnetic_order": "none"}, "notes_on_the_results": {"notes": ["The band edges are HSE06's, by our DFT code, 5.0 eV apart. Aligned by the mean electrostatic potential, HSE06's valence-band top lies 0.84 eV below r²SCAN's, and its conduction-band bottom 0.31 eV above r²SCAN's, whose gap is 3.84 eV with the supercell's settings. Unless it is said below, a deep level stays put while those edges move, so its depth changes by that edge's shift.", "The defect's levels aren't settled, since at a charge of +4 a run didn't finish or didn't settle.", "The study goes on without counting those runs of the defect, so none of the numbers below is settled. As the Fermi level rises through the gap, the defect's charge goes from +4 to +3, then +2, then +1, then 0. (+4/+3) lies 1.79 eV above the valence-band top and 3.20 eV below the conduction-band bottom. (+3/+2) lies 2.14 eV above the valence-band top and 2.85 eV below the conduction-band bottom. (+2/+1) lies 3.93 eV above the valence-band top and 1.06 eV below the conduction-band bottom. (+1/0) lies 3.96 eV above the valence-band top and 1.04 eV below the conduction-band bottom.", "At a charge of +2, it has 3 O at 1.98 to 2.09 Å, and one O atom has moved 0.7 Å away from it. At a charge of +1, with one unpaired electron and 39% of the atoms' spin on one Ge, it has 3 O at 2.00 to 2.31 Å. At a charge of +3, with one unpaired electron and 58% of the atoms' spin on one Ge and one O, it has 4 O at 1.83 to 2.16 Å, and one Mg atom has moved 2.2 Å away from it. At a charge of +4, it has 4 O at 1.79 to 1.87 Å, and one Mg atom has moved 2.1 Å away from it. At a charge of 0, it has 2 O at 2.04 to 2.12 Å, 1 Ge at 2.35 Å and 1 Mg at 2.45 Å.", "Formation energy, not settled: 2.93 eV with the Fermi level in mid-gap (−6.00 eV at the valence-band top and 5.83 eV at the conduction-band bottom), under the conditions of growth that favour the defect most, with a chemical potential, counted from the element at 0 K, of 0.00 eV for Ge, in equilibrium with elemental Ge. Under the conditions that favour it least, it costs 3.28 eV more. Where the energy is below zero, the defect would form until it had moved the Fermi level.", "At a charge of +3 the defect can capture an electron from the conduction-band bottom, which frees 2.85 eV. Its luminescence isn't settled, since its levels aren't, so these numbers are only for information. The atoms then rearrange, by 26.0 amu^½ Å in mass-weighted distance, and give 0.91 eV to phonons, so the emission peaks at 1.94 eV. Of that relaxation, 0.21 eV is the correction for the cell's size, mostly for the ions' polarisation beyond it. The motion and its forces are only those within the cell. An atom moves by 1.5 Å or more, so that distance is too long if a like site lies nearer. By the forces that set off that motion, the phonons' mean energy is 69 meV, and so the Huang–Rhys factor is 13. That makes the band 0.59 eV wide at half its height in the cold, and 0.64 eV at 300 K. The two states' parabolas cross 1.0 eV up, which is the classical barrier to capture without light. Any error in HSE06's gap passes into these energies.", "At a charge of +4 at least one starting structure didn't settle, or rearranged the whole cell, and is left out. No run was made at a negative charge, since the search stops where PBEsol shows no level of the defect's own for more electrons, so such a state isn't ruled out.", "Each charge's spin was chosen at a k-point that splits degenerate levels, and in PBEsol unless another came close there, so a higher one may be the true one. Only its likeliest places were calculated, so a lower one may have been missed. At a charge of +3 and +4 it has pushed one Mg so far that it may have taken that atom's site, and left that atom as the interstitial. The two may then cost less apart. Only the nearest neighbours are listed, so longer bonds may be left out.", "The remaining notes are on the crystal's structure and ground state.", "The crystal lies 6 meV per atom above another structure of this formula, a measured one (COD 9000963) in space group C2/c."]}, "run_times": {"this_property": ["Our DFT code, r²SCAN single point (80 atoms, 12 k-points): 13 s on 16 vCPUs (AMD EPYC).", "Our DFT code, HSE06 single point (80 atoms, 8 k-points): 3.9 min on 32 vCPUs (AMD EPYC).", "Our DFT code, r²SCAN single point with band energies (80 atoms, 24 k-points, bands at 4 k-points): 32 s on 16 vCPUs (AMD EPYC).", "Our DFT code, r²SCAN DFPT Γ-point phonons, permittivity and Born charges with their ground state (80 atoms, 12 k-points, further k-points of its own for the field's response): 18 min on 16 vCPUs (Intel Xeon).", "pydefect, finite-size charge corrections, 19 runs: 2 to 4 s each on 4 vCPUs, summing to 57 s.", "Its runs, timed or not, include those on the perfect crystal, and any on an element, but not those behind its hull of competing phases."]}}